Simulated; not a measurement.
{"title": "Co-reactant's ligand exchange, on α-cristobalite SiO₂(101) with 4.9 single silanols per nm²: first Co(EtCp)₂ binds at O–H and loses EtCp as EtCpH; and in this step H₂O replaces the grafted group's EtCp with OH, releasing EtCpH", "sort": "co-reactant's ligand exchange", "process": "Steps of this sort occur in a co-reactant's half-cycle of atomic layer deposition. These molecules and this surface are one of many combinations that were calculated for comparison, and need not be a working process.", "equation": "O–Co(EtCp)* + H₂O → O–Co(OH)* + EtCpH", "notation": "A star marks what is bound to the surface. The atoms before a grafted atom count the surface's hydrogens that its ligands have taken, and it may be bonded to more. EtCp is ethylcyclopentadienyl.", "surface": "α-cristobalite SiO₂(101) with 4.9 single silanols per nm², carrying the product of O–H* + Co(EtCp)₂ → O–Co(EtCp)* + EtCpH. Its Co atom is bonded to one O and one OH of the face's own", "molecules": ["Co(EtCp)₂, bis(ethylcyclopentadienyl)cobalt", "H₂O, water", "EtCpH, 1-ethylcyclopentadiene"], "series": [{"series": "on α-cristobalite SiO₂(101) with 4.9 single silanols per nm²: first M(EtCp)₂ binds at O–H and loses EtCp as EtCpH; and in this step H₂O replaces the grafted group's EtCp with OH, releasing EtCpH", "what_changes": "the central atom M", "here": "Co"}, {"series": "on α-cristobalite SiO₂(101) with 4.9 single silanols per nm²: first CoL₂ binds at O–H and loses L as HL; and in this step H₂O replaces the grafted group's L with OH, releasing HL", "what_changes": "the ligand L", "here": "EtCp"}], "method": {"slab": "The slab was cut from the bulk crystal, with two sheets of tetrahedra. Its lowest layers are held at the bulk's places, and their cut bonds are capped with H. Its top was annealed with the learned potential PET-MAD-S 1.6, and r²SCAN+rVV10 then chose among several forms. The cell has r²SCAN+rVV10's own lattice constants. For this record DFT relaxed all but the 40 held atoms of the slab's 128 (CoSi₃₂C₇H₂₄O₆₄), in a periodic cell of 12.86 by 12.86 Å at 99° (1.63 nm²) that is 25 Å high.", "dft": "Plane-wave PAW DFT in our DFT code, with a cutoff of 540 eV (around which the plane waves fade out), the Γ point alone, Gaussian smearing of 0.01 eV and a dipole correction. Each gas is one molecule in a box, at the same cutoff. Structures were converged on r²SCAN+rVV10's own forces, to 0.03 eV/Å unless a doubt says otherwise, by our optimiser, in which a learned potential only chooses the next point. Each energy is then a single point with a search for lower electronic states, magnetic ones included. The values in HSE06-D3(BJ), rev-vdW-DF2, RPBE and ωB97M-V are such single points on r²SCAN+rVV10's structures, and not those methods' own minima or saddles. RPBE has no dispersion term, so can put a state that dispersion binds, as it does a large adsorbed molecule, far too high.", "search": "Paths were searched with the potential PET-MAD (PET-MAD-S 1.6, learned from r²SCAN without spin), with D3(BJ) added. From 5 choices of reacting atoms it relaxed 205 poses with the bonds half made, tried to climb from 20 of them to saddles, and drove the bonds from 20 other starts, and found 29 paths, repeats included. The choices were of these sorts: at the grafted Co, with the molecule's hydrogen going straight to the EtCp; at the grafted Co, with the molecule's proton passed on by an OH bonded to one Co and one Si; at the grafted Co, with the molecule's proton passed on by an OH bonded to one Si. A second learned potential made 145 further searches for saddles and relaxed 200 poses of the adsorbed gas. The path that is given began as the second potential's proposal. 9 of the lowest paths were then tried in DFT. The record gives one that runs downhill from the gas if there is one, and otherwise the lowest, preferring those without side reactions. Each saddle has a negative curvature in DFT, and was followed down on both sides. A lower path, or another reaction altogether, may exist. Any barrier between the gas and the path's start wasn't searched for in DFT.", "zero_point_terms": "They are harmonic, from the vibrations of 20 atoms at and around the reacting bonds, with all the others held. Each is for r²SCAN+rVV10's own states, and needn't suit a method whose value is between others.", "warnings": "The optimiser's points go through the program's interface for dynamics, which can warn of a trajectory's energy whenever the search jumps to an unrelated structure. A real change of electronic state at a given structure shows against its single point, and is then listed as a doubt."}, "known_errors": ["This sort of step missed our check against measurements. Against 4 measured apparent activation energies, of silanes with silica's OH and of water with Al–CH₃, with zero-point terms added, r²SCAN+rVV10 was off by 0.27 eV on average (31% of their mean size), and too low in 2. On the same structures the error was 0.26 eV (30%) in HSE06-D3(BJ), 0.28 eV (33%) in rev-vdW-DF2, 0.48 eV (56%) in RPBE. Of 5 differences over 0.3 eV between those cases, r²SCAN+rVV10 had the right sign in 3, and was off by 0.45 eV (55%) on average. One reference was measured in supercritical CO₂, and one is our slope through two measured rates. No barrier of a metal precursor, or on a nitride, was checked. As a rough test of energies, one molecule's ligand exchanges in r²SCAN+rVV10 released this share of a whole cycle's measured heat, which includes the film's condensation: 72% for Al₂O₃.", "In 97 random steps of this kind, searched with one potential, a second search with twice the tries found a path more than 0.1 eV lower, or one with no barrier, in 16, where barriers averaged 0.9 eV. Three slower ones hadn't ended, and neither search can find a mechanism that wasn't among its routes.", "On our structures, mostly of non-metals, VASP's single points repeated 133 of r²SCAN+rVV10's barriers to 0.008 eV on average (1% of their mean size), and 159 reaction energies to 0.012 eV (1%). A finer k-mesh moved such values by under 0.01 eV on average (under 1%), and by 0.17 eV at most.", "Energies are electronic ones, extrapolated to no smearing, with no zero-point, thermal or entropy terms and no spin–orbit coupling. They hold for this slab and coverage, and the slab's size wasn't varied for this case."], "doubts": ["Some of these results are doubtful; see the notes after them."], "reacting_bonds": {"site_and_mechanism": "at the grafted Co, with the molecule's hydrogen going straight to the EtCp", "bonds_to_form": ["H130–C113", "Co112–O129"], "bonds_to_break": ["O129–H130"], "bonds_free_to_break_or_stay": ["Co112–C113", "Co112–C114", "Co112–C117", "Co112–C118", "Co112–C119"]}, "outcome": "Two saddles were found on the path. The path's largest rise is from the adsorbed complex to the products apart.", "values": [{"quantity": "barrier", "definition": "The energy of saddle 2 less that of the adsorbed complex. It's the path's largest rise from a minimum to a later saddle. The path itself starts 0.34 eV above the latter, and no barrier between those two was calculated.", "eV": {"r²SCAN+rVV10": 1.0, "HSE06-D3(BJ)": 0.68, "rev-vdW-DF2": 1.56, "RPBE": 1.19, "ωB97M-V": 0.89}, "agreement": "The slab's 4 methods with dispersion span 0.88 eV, or 88% of r²SCAN+rVV10's value.", "zero_point_term_to_add_eV": {"r²SCAN+rVV10": -0.19}}, {"quantity": "saddle's energy from the gas", "definition": "The energy of saddle 2 less that of the reactants apart. It's negative where the saddle lies below the gas's level.", "eV": {"r²SCAN+rVV10": 0.18, "HSE06-D3(BJ)": 0.27, "rev-vdW-DF2": 0.32, "RPBE": 0.52, "ωB97M-V": 0.42}, "agreement": "The slab's 4 methods with dispersion agree on the sign, and span 0.24 eV, or 133% of r²SCAN+rVV10's value. RPBE, without dispersion, has the same sign as r²SCAN+rVV10.", "zero_point_term_to_add_eV": {"r²SCAN+rVV10": -0.04}}, {"quantity": "reverse barrier", "definition": "The energy of saddle 2 less that of the path's end. It's the largest such rise on the way back from the path's end.", "eV": {"r²SCAN+rVV10": 0.63, "HSE06-D3(BJ)": 0.53, "rev-vdW-DF2": 0.66, "RPBE": 0.68, "ωB97M-V": 0.66}, "agreement": "The slab's 4 methods with dispersion span 0.13 eV, or 21% of r²SCAN+rVV10's value.", "zero_point_term_to_add_eV": {"r²SCAN+rVV10": -0.13}}, {"quantity": "largest rise", "definition": "Each method's own largest rise from one state to a later one, between the reactants and the products, among the states that it calculated. In r²SCAN+rVV10 it's from the adsorbed complex to the products apart.", "eV": {"r²SCAN+rVV10": 1.58, "HSE06-D3(BJ)": 1.14, "rev-vdW-DF2": 2.02, "RPBE": 1.19, "ωB97M-V": 1.25}, "agreement": "The slab's 4 methods with dispersion span 0.88 eV, or 56% of r²SCAN+rVV10's value.", "zero_point_term_to_add_eV": {"r²SCAN+rVV10": -0.11}}, {"quantity": "adsorption energy", "definition": "The energy of the adsorbed complex less that of the reactants apart. It's negative where the gas binds, before it reacts. Only places near the reacting sites were searched.", "eV": {"r²SCAN+rVV10": -0.82, "HSE06-D3(BJ)": -0.41, "rev-vdW-DF2": -1.24, "RPBE": -0.67, "ωB97M-V": -0.47}, "agreement": "The slab's 4 methods with dispersion agree on the sign, and span 0.83 eV, or 101% of r²SCAN+rVV10's value. RPBE, without dispersion, has the same sign as r²SCAN+rVV10.", "zero_point_term_to_add_eV": {"r²SCAN+rVV10": 0.15}}, {"quantity": "reaction energy", "definition": "The energy of the products apart less that of the reactants apart. It's negative where the step releases energy. The surface after was relaxed from this path's end, and may not be in its lowest form.", "eV": {"r²SCAN+rVV10": 0.76, "HSE06-D3(BJ)": 0.73, "rev-vdW-DF2": 0.77, "RPBE": 0.25, "ωB97M-V": 0.77}, "agreement": "The slab's 4 methods with dispersion agree on the sign, and span 0.04 eV, or 5% of r²SCAN+rVV10's value. RPBE, without dispersion, has the same sign as r²SCAN+rVV10.", "zero_point_term_to_add_eV": {"r²SCAN+rVV10": 0.04}}, {"quantity": "reaction energy before anything leaves", "definition": "The energy of the path's end less that of the reactants apart.", "eV": {"r²SCAN+rVV10": -0.45, "HSE06-D3(BJ)": -0.26, "rev-vdW-DF2": -0.34, "RPBE": -0.16, "ωB97M-V": -0.24}, "agreement": "The slab's 4 methods with dispersion agree on the sign, and span 0.21 eV, or 47% of r²SCAN+rVV10's value. RPBE, without dispersion, has the same sign as r²SCAN+rVV10.", "zero_point_term_to_add_eV": {"r²SCAN+rVV10": 0.09}}, {"quantity": "desorption energy of what leaves", "definition": "The energy of the products apart less that of the path's end. It includes the surface's relaxation afterwards, and no barrier to it was searched for.", "eV": {"r²SCAN+rVV10": 1.21, "HSE06-D3(BJ)": 1.0, "rev-vdW-DF2": 1.12, "RPBE": 0.42, "ωB97M-V": 1.01}, "agreement": "The slab's 4 methods with dispersion agree on the sign, and span 0.21 eV, or 17% of r²SCAN+rVV10's value. RPBE, without dispersion, has the same sign as r²SCAN+rVV10.", "zero_point_term_to_add_eV": {"r²SCAN+rVV10": -0.05}}], "rate_constants": {"about": "log₁₀ of rates in s⁻¹ over one saddle at one site, by harmonic transition-state theory. Each takes its method's energies, and r²SCAN+rVV10's quantum vibrations of the atoms that the zero-point terms cover, with those under 50 cm⁻¹ raised to that. The spread is that of the methods with dispersion. It isn't the whole error, since tunnelling, other paths, anharmonic motion and the other atoms' entropy are left out. None is given where a barrier is too low for the theory, or from a molecule that the method binds by under 3kT. They haven't been checked against measurements, and aren't rates of growth or etching.", "tables": [{"of": "From the gas over saddle 2. It's for a free site and an ideal gas at 1 Torr, and holds while adsorbed molecules mostly desorb again. None is given where they would mostly fill the site. The products lie above this saddle, so the whole step can be far slower.", "rates": [{"celsius": 100, "log10_per_second": {"r²SCAN+rVV10": 0.3, "HSE06-D3(BJ)": -0.9, "rev-vdW-DF2": null, "RPBE": -4.3, "ωB97M-V": -3.0}}, {"celsius": 200, "log10_per_second": {"r²SCAN+rVV10": 0.6, "HSE06-D3(BJ)": -0.3, "rev-vdW-DF2": null, "RPBE": -3.0, "ωB97M-V": -1.9}}, {"celsius": 300, "log10_per_second": {"r²SCAN+rVV10": 0.9, "HSE06-D3(BJ)": 0.1, "rev-vdW-DF2": -0.3, "RPBE": -2.1, "ωB97M-V": -1.2}, "spread_in_decades": 2.1}, {"celsius": 400, "log10_per_second": {"r²SCAN+rVV10": 1.1, "HSE06-D3(BJ)": 0.4, "rev-vdW-DF2": 0.0, "RPBE": -1.5, "ωB97M-V": -0.7}, "spread_in_decades": 1.8}]}, {"of": "From the adsorbed complex over saddle 2. The molecule can desorb instead, so this doesn't rank gases by how readily they react. The products lie above this saddle, so the whole step can be far slower.", "rates": [{"celsius": 100, "log10_per_second": {"r²SCAN+rVV10": 2.1, "HSE06-D3(BJ)": 6.5, "rev-vdW-DF2": -5.4, "RPBE": -0.4, "ωB97M-V": 3.6}, "spread_in_decades": 11.9}, {"celsius": 200, "log10_per_second": {"r²SCAN+rVV10": 4.5, "HSE06-D3(BJ)": 8.0, "rev-vdW-DF2": -1.4, "RPBE": 2.5, "ωB97M-V": 5.7}, "spread_in_decades": 9.4}, {"celsius": 300, "log10_per_second": {"r²SCAN+rVV10": 6.1, "HSE06-D3(BJ)": 9.0, "rev-vdW-DF2": 1.2, "RPBE": 4.4, "ωB97M-V": 7.1}, "spread_in_decades": 7.8}, {"celsius": 400, "log10_per_second": {"r²SCAN+rVV10": 7.2, "HSE06-D3(BJ)": 9.7, "rev-vdW-DF2": 3.0, "RPBE": 5.8, "ωB97M-V": 8.0}, "spread_in_decades": 6.7}]}, {"of": "Backwards from the path's end over saddle 2. The molecule can desorb instead, so this doesn't rank gases by how readily they react.", "rates": [{"celsius": 100, "log10_per_second": {"r²SCAN+rVV10": 5.9, "HSE06-D3(BJ)": 7.2, "rev-vdW-DF2": 5.4, "RPBE": 5.2, "ωB97M-V": 5.5}, "spread_in_decades": 1.8}, {"celsius": 200, "log10_per_second": {"r²SCAN+rVV10": 7.3, "HSE06-D3(BJ)": 8.4, "rev-vdW-DF2": 7.0, "RPBE": 6.8, "ωB97M-V": 7.0}, "spread_in_decades": 1.4}, {"celsius": 300, "log10_per_second": {"r²SCAN+rVV10": 8.3, "HSE06-D3(BJ)": 9.1, "rev-vdW-DF2": 8.0, "RPBE": 7.8, "ωB97M-V": 8.1}, "spread_in_decades": 1.1}, {"celsius": 400, "log10_per_second": {"r²SCAN+rVV10": 9.0, "HSE06-D3(BJ)": 9.7, "rev-vdW-DF2": 8.7, "RPBE": 8.6, "ωB97M-V": 8.8}, "spread_in_decades": 1.0}]}]}, "notes": ["A separate search over sites and conformers found no product of this equation alone that lies more than 0.05 eV below this path's.", "HSE06-D3(BJ)'s values are less sure, since the program warned of the surface before the step (dispersion reference change)."], "states": {"about": "All of these are r²SCAN+rVV10's, unless a key names another method. An atom's number is its place in the cell, and a bonded neighbour is any atom within about 1.3 times the sum of the covalent radii, which at a saddle can be a mere contact. Energies count from the surface before the step, with any arriving gas far away. An imaginary wavenumber is from DFT's curvature along a direction that the optimiser's model gave, so its size is a lower limit. Stiff vibrations are the harmonic ones above 1300 cm⁻¹, of the atoms around the reacting bonds alone. Atoms' moments are Hirshfeld's. A slab's gap and edges are those of the whole thin slab at its k-points, surface states and underside included, so they aren't the material's own. Where a molecule has no bound empty level, its LUMO is a state of its box. The dipole is the whole cell's, and is positive where its positive end is on top.", "in_order": [{"state": "the surface before the step", "is": "a minimum", "lengths_Å": {"Co112–C113": 2.2, "Co112–C114": 2.29, "Co112–C117": 2.23, "Co112–C118": 2.15, "Co112–C119": 2.13}, "bonded_neighbours_Å": {"Co112": "O98 1.89, O104 2.21, C119 2.13, C118 2.15, C113 2.20, C117 2.23, C114 2.29", "C113": "H120 1.08, C114 1.42, C119 1.43, Co112 2.20", "C114": "C117 1.42, C113 1.42, C115 1.50, Co112 2.29", "C117": "H126 1.08, C118 1.42, C114 1.42, Co112 2.23", "C118": "H127 1.08, C117 1.42, C119 1.43, Co112 2.15", "C119": "H128 1.08, C118 1.43, C113 1.43, Co112 2.13"}, "bader_charges_e": {"Co112": 1.14, "C113": -0.14, "C114": -0.08, "C117": -0.13, "C118": -0.15, "C119": -0.16}, "moments_muB": {"cell": 3.0, "Co112": 2.48, "C114": 0.11}, "gap_eV": {"r²SCAN+rVV10": 1.62, "HSE06-D3(BJ)": 3.43}, "band_edges_from_the_vacuum_eV": {"r²SCAN+rVV10": {"highest_filled": -4.81, "lowest_empty": -3.18}, "HSE06-D3(BJ)": {"highest_filled": -5.51, "lowest_empty": -2.09}}, "dipole_e_Å": 0.08}, {"state": "the arriving gas", "is": "a molecule of H₂O", "lengths_Å": {"O129–H130": 0.96}, "stiff_vibrations_per_cm": [1642, 3811, 3913], "bonded_neighbours_Å": {"O129": "H130 0.96, H131 0.96", "H130": "O129 0.96"}, "bader_charges_e": {"O129": -1.13, "H130": 0.57}, "homo_lumo_gap_eV": {"r²SCAN+rVV10": 7.22, "HSE06-D3(BJ)": 7.97}}, {"state": "the adsorbed complex", "is": "a minimum off the path, the lowest that was found with the gas whole, which may lie at another site", "energy_eV": -0.82, "lengths_Å": {"O129–H130": 0.97, "O129–Co112": 1.97, "H131–O104": 1.74}, "bonded_neighbours_Å": {"O104": "H108 0.96, Si81 1.64", "Co112": "O98 1.90, O129 1.97, C117 2.04, C119 2.04, C114 2.04, C118 2.07, C113 2.09", "O129": "H130 0.97, H131 0.98, Co112 1.97", "H130": "O129 0.97", "H131": "O129 0.98"}, "bader_charges_e": {"O104": -1.43, "Co112": 0.98, "O129": -1.22, "H130": 0.63, "H131": 0.65, "sum over the atoms from the gas": 0.06}, "moments_muB": {"cell": 1.0, "Co112": 0.93}, "gap_eV": {"r²SCAN+rVV10": 1.85, "HSE06-D3(BJ)": 3.79}, "dipole_e_Å": 0.16, "other_bonds_since_the_reactants": "O104–Co112 parted"}, {"state": "the path's start", "is": "a minimum", "energy_eV": -0.48, "lengths_Å": {"H130–C113": 3.91, "Co112–O129": 2.27, "O129–H130": 0.96, "Co112–C113": 2.2, "Co112–C114": 2.3, "Co112–C117": 2.26, "Co112–C118": 2.16, "Co112–C119": 2.13}}, {"state": "saddle 1", "is": "a saddle", "energy_eV": -0.16, "lengths_Å": {"H130–C113": 2.1, "Co112–O129": 2.2, "O129–H130": 0.98, "Co112–C113": 2.81, "Co112–C114": 2.52, "Co112–C117": 2.1, "Co112–C118": 2.16, "Co112–C119": 2.62}, "angles_deg": {"O129–H130–C113": 142, "Co112–C113–H130": 57, "H130–O129–Co112": 91, "C113–Co112–O129": 70, "C114–Co112–O129": 90, "C117–Co112–O129": 122, "C118–Co112–O129": 114, "C119–Co112–O129": 81}, "imaginary_wavenumber_per_cm": 113, "bonded_neighbours_Å": {"Co112": "O98 1.88, O104 2.16, O129 2.20, C117 2.10, C118 2.16", "C113": "H120 1.08, C119 1.41, C114 1.42", "C114": "C113 1.42, C117 1.42, C115 1.50", "C117": "H126 1.08, C114 1.42, C118 1.43, Co112 2.10", "C118": "H127 1.08, C119 1.42, C117 1.43, Co112 2.16", "C119": "H128 1.08, C113 1.41, C118 1.42", "O129": "H131 0.96, H130 0.98, Co112 2.20", "H130": "O129 0.98"}, "bader_charges_e": {"Co112": 1.22, "C113": -0.14, "C114": -0.07, "C117": -0.17, "C118": -0.18, "C119": -0.1, "O129": -1.19, "H130": 0.61}, "moments_muB": {"cell": 3.0, "Co112": 2.52}, "gap_eV": {"r²SCAN+rVV10": 2.02, "HSE06-D3(BJ)": 3.69}, "dipole_e_Å": 0.23}, {"state": "intermediate 1", "is": "a minimum", "energy_eV": -0.18, "lengths_Å": {"H130–C113": 1.97, "Co112–O129": 2.14, "O129–H130": 0.99, "Co112–C113": 3.06, "Co112–C114": 2.67, "Co112–C117": 2.09, "Co112–C118": 2.2, "Co112–C119": 2.82}}, {"state": "saddle 2", "is": "a saddle", "energy_eV": 0.18, "lengths_Å": {"H130–C113": 1.37, "Co112–O129": 2.0, "O129–H130": 1.28, "Co112–C113": 3.0, "Co112–C114": 2.42, "Co112–C117": 2.16, "Co112–C118": 2.75, "Co112–C119": 3.21}, "angles_deg": {"O129–H130–C113": 161, "Co112–C113–H130": 50, "H130–O129–Co112": 90, "C113–Co112–O129": 59, "C114–Co112–O129": 83, "C117–Co112–O129": 109, "C118–Co112–O129": 92, "C119–Co112–O129": 68}, "imaginary_wavenumber_per_cm": 1083, "bonded_neighbours_Å": {"Co112": "O98 1.85, O129 2.00, O104 2.09, C117 2.16", "C113": "H120 1.08, H130 1.37, C119 1.45, C114 1.45", "C114": "C117 1.41, C113 1.45, C115 1.50", "C117": "H126 1.09, C114 1.41, C118 1.44, Co112 2.16", "C118": "H127 1.08, C119 1.37, C117 1.44", "C119": "H128 1.08, C118 1.37, C113 1.45", "O129": "H131 0.96, Co112 2.00", "H130": "C113 1.37"}, "bader_charges_e": {"Co112": 1.28, "C113": -0.2, "C114": -0.09, "C117": -0.2, "C118": -0.08, "C119": -0.05, "O129": -1.18, "H130": 0.43}, "moments_muB": {"cell": 3.0, "Co112": 2.58, "O98": 0.11}, "gap_eV": {"r²SCAN+rVV10": 2.23, "HSE06-D3(BJ)": 3.88}, "dipole_e_Å": 0.17}, {"state": "the path's end", "is": "a minimum", "energy_eV": -0.45, "lengths_Å": {"H130–C113": 1.1, "Co112–O129": 1.88, "O129–H130": 2.51, "Co112–C113": 3.0, "Co112–C114": 2.2, "Co112–C117": 2.17, "Co112–C118": 2.92, "Co112–C119": 3.31}, "bonded_neighbours_Å": {"Co112": "O98 1.85, O129 1.88, O104 2.14, C117 2.17, C114 2.20", "C113": "H130 1.10, H120 1.10, C119 1.49, C114 1.51", "C114": "C117 1.39, C115 1.50, C113 1.51, Co112 2.20", "C117": "H126 1.09, C114 1.39, C118 1.46, Co112 2.17", "C118": "H127 1.08, C119 1.35, C117 1.46", "C119": "H128 1.08, C118 1.35, C113 1.49", "O129": "H131 0.96, Co112 1.88", "H130": "C113 1.10"}, "bader_charges_e": {"Co112": 1.33, "C113": 0.01, "C114": -0.11, "C117": -0.16, "C118": -0.04, "C119": -0.03, "O129": -1.2, "H130": 0.08}, "moments_muB": {"cell": 3.0, "Co112": 2.58, "O98": 0.13, "O129": 0.12}, "gap_eV": {"r²SCAN+rVV10": 2.18, "HSE06-D3(BJ)": 4.3}, "dipole_e_Å": 0.53}, {"state": "the surface after the step", "is": "a minimum", "lengths_Å": {"Co112–O129": 1.83}, "stiff_vibrations_per_cm": [3828], "bonded_neighbours_Å": {"Co112": "O98 1.83, O129 1.83, O104 2.07", "O129": "H131 0.96, Co112 1.83"}, "bader_charges_e": {"Co112": 1.31, "O129": -1.19}, "moments_muB": {"cell": 3.0, "Co112": 2.62, "O129": 0.13, "O98": 0.11}, "gap_eV": {"r²SCAN+rVV10": 2.16, "HSE06-D3(BJ)": 4.84}, "band_edges_from_the_vacuum_eV": {"r²SCAN+rVV10": {"highest_filled": -5.32, "lowest_empty": -3.16}, "HSE06-D3(BJ)": {"highest_filled": -6.91, "lowest_empty": -2.07}}, "dipole_e_Å": 0.08}, {"state": "the leaving gas", "is": "a molecule of C₇H₁₀", "lengths_Å": {"H130–C113": 1.1}, "bonded_neighbours_Å": {"C113": "H120 1.10, H130 1.10, C119 1.50, C114 1.50", "C114": "C117 1.35, C115 1.49, C113 1.50", "C117": "H126 1.08, C114 1.35, C118 1.46", "C118": "H127 1.08, C119 1.35, C117 1.46", "C119": "H128 1.08, C118 1.35, C113 1.50", "H130": "C113 1.10"}, "bader_charges_e": {"C113": 0.01, "C114": -0.04, "C117": -0.05, "C118": -0.04, "C119": -0.05, "H130": 0.02}, "homo_lumo_gap_eV": {"r²SCAN+rVV10": 3.97, "HSE06-D3(BJ)": 4.78}}]}, "structures": {"about": "Positions in Å of the reacting groups and the atoms that hold them, with the vacuum along +z. The slab is periodic in its plane, so two bonded atoms may be printed a cell apart. The minima and saddles are r²SCAN+rVV10's.", "the path's start": "O98 1.48 11.43 13.75; O104 4.77 11.46 14.13; Co112 2.59 11.03 15.23; C113 1.62 10.63 17.17; C114 1.18 9.57 16.32; C115 -0.23 9.30 15.89; C116 -1.14 10.53 15.88; C117 2.32 8.88 15.86; C118 3.48 9.48 16.44; C119 3.04 10.56 17.26; H120 1.00 11.35 17.66; H121 -0.22 8.84 14.90; H122 -0.66 8.54 16.56; H123 -0.74 11.29 15.21; H124 -1.23 10.96 16.88; H125 -2.14 10.26 15.54; H126 2.32 8.05 15.17; H127 4.49 9.14 16.30; H128 3.67 11.19 17.87; O129 2.83 13.29 15.16; H130 3.58 13.65 15.65; H131 3.10 13.28 14.22", "saddle 1": "O98 1.44 11.38 13.78; O104 4.75 11.60 14.17; Co112 2.82 11.19 15.05; C113 2.32 11.41 17.80; C114 1.39 10.64 17.06; C115 -0.09 10.82 17.01; C116 -0.52 12.18 16.45; C117 2.14 9.67 16.33; C118 3.53 9.87 16.60; C119 3.62 10.95 17.52; H120 2.06 12.20 18.50; H121 -0.52 10.03 16.38; H122 -0.51 10.69 18.01; H123 -0.15 12.30 15.43; H124 -0.13 12.99 17.07; H125 -1.61 12.28 16.44; H126 1.71 8.86 15.75; H127 4.33 9.22 16.29; H128 4.54 11.34 17.94; O129 2.77 13.32 15.62; H130 2.57 13.08 16.55; H131 3.66 13.70 15.63", "saddle 2": "O98 1.40 11.29 13.83; O104 4.71 11.50 14.12; Co112 2.81 11.67 14.97; C113 2.44 12.33 17.86; C114 1.81 11.25 17.13; C115 0.34 11.07 16.92; C116 -0.39 12.32 16.45; C117 2.84 10.38 16.70; C118 4.08 10.85 17.25; C119 3.84 11.98 17.99; H120 1.90 12.94 18.58; H121 0.18 10.26 16.21; H122 -0.09 10.74 17.88; H123 -0.06 12.60 15.45; H124 -0.22 13.16 17.12; H125 -1.47 12.14 16.40; H126 2.68 9.42 16.23; H127 5.05 10.39 17.09; H128 4.58 12.58 18.50; O129 2.78 13.57 15.59; H130 2.60 13.16 16.79; H131 3.61 14.06 15.54", "the path's end": "O98 1.41 11.27 13.84; O104 4.68 11.51 14.11; Co112 2.75 11.75 15.02; C113 2.66 11.76 18.02; C114 2.12 10.86 16.93; C115 0.66 10.57 16.77; C116 -0.21 11.81 16.65; C117 3.19 10.15 16.41; C118 4.42 10.55 17.09; C119 4.13 11.48 18.02; H120 2.19 11.51 18.98; H121 0.52 9.92 15.91; H122 0.35 9.99 17.66; H123 0.04 12.38 15.75; H124 -0.09 12.47 17.51; H125 -1.27 11.53 16.59; H126 3.11 9.30 15.73; H127 5.41 10.17 16.86; H128 4.84 11.99 18.66; O129 2.76 13.58 15.45; H130 2.45 12.82 17.83; H131 3.57 14.05 15.23"}, "notes_on_the_results": {"doubts": ["The total spin changes between the reactants apart and the adsorbed complex. The crossing between the spin states wasn't calculated, and may lie higher or slow the step.", "The program warned of the electronic state or energy of the adsorbed complex (changed spin)."]}, "run_times": ["search for the lowest product with the learned potential PET-MAD and D3(BJ), 2 runs (131 to 145 atoms): 699 to 836 s each on 16 vCPUs (AMD EPYC).", "first guesses at the step's saddles with the learned potential PET-MAD and D3(BJ), 2 runs (131 to 145 atoms): 558 to 693 s each on 16 vCPUs (AMD EPYC).", "relaxations with a learned potential, and not DFT, 3 runs (114 to 131 atoms): 22 to 55 s each on one shared H100.", "checks of the proposed structures with the learned potential PET-MAD and D3(BJ), 3 runs (131 to 145 atoms): 126 to 570 s each on 8 vCPUs (AMD EPYC).", "r²SCAN+rVV10 relaxation in our DFT code, with the learned potential PET-MAD choosing the steps, 19 runs (112 to 131 atoms): 32 to 1,759 s each on 16 vCPUs (AMD EPYC, Intel Xeon).", "r²SCAN+rVV10 single point in our DFT code, with a search for lower electronic states, 24 runs (112 to 131 atoms): 43 to 641 s each on 16 vCPUs (AMD EPYC, AMD EPYC 9755, Intel Xeon, Intel Xeon 6975P-C, Intel Xeon Platinum 8488C).", "r²SCAN+rVV10 relaxation of a molecule in our DFT code, with the learned potential PET-MAD choosing the steps (33 atoms): 853 s on 16 vCPUs (Intel Xeon).", "r²SCAN+rVV10 single point of a molecule in our DFT code, with a search for lower electronic states (33 atoms): 47 s on 16 vCPUs (AMD EPYC).", "search for the step's paths with the learned potential PET-MAD and D3(BJ) (131 atoms): 6,951 s on 16 vCPUs (AMD EPYC).", "searches for saddles and their ends with a learned potential, and not DFT, 3 runs (131 atoms): 6 to 262 s each on one shared H100.", "turning groups about their bonds, with no energies: 5 s on 4 vCPUs (AMD EPYC).", "r²SCAN+rVV10 relaxation of a molecule in our DFT code, with the learned potential PET-MAD choosing the steps, 3 runs (3 to 17 atoms): 12 to 127 s each on 8 vCPUs (AMD EPYC, Intel Xeon).", "r²SCAN+rVV10 single point of a molecule in our DFT code, with a search for lower electronic states, 3 runs (3 to 17 atoms): 15 to 191 s each on 8 vCPUs (AMD EPYC, Intel Xeon).", "r²SCAN+rVV10 search for saddles and their ends in our DFT code, with the learned potential PET-MAD choosing the steps, 3 runs (131 atoms): 1,409 to 3,784 s each on 16 vCPUs (AMD EPYC).", "rev-vdW-DF2 single point of a molecule in our DFT code, with a search for lower electronic states, 2 runs (3 to 17 atoms): 11 to 38 s each on 8 vCPUs (AMD EPYC, AMD EPYC 9755).", "RPBE single point of a molecule in our DFT code, with a search for lower electronic states, 2 runs (3 to 17 atoms): 6 to 37 s each on 8 vCPUs (AMD EPYC, Intel Xeon).", "HSE06-D3(BJ) single point of a molecule in our DFT code, with a search for lower electronic states, 2 runs (3 to 17 atoms): 12 to 32 s each on 8 vCPUs (AMD EPYC).", "ωB97M-V single point of a molecule in our DFT code, with a search for lower electronic states, 2 runs (3 to 17 atoms): 34 to 292 s each on 8 vCPUs (AMD EPYC, Intel Xeon).", "rev-vdW-DF2 single point in our DFT code, with a search for lower electronic states (128 atoms): 248 s on 16 vCPUs (Intel Xeon).", "RPBE single point in our DFT code, with a search for lower electronic states (128 atoms): 311 s on 16 vCPUs (Intel Xeon).", "HSE06-D3(BJ) single point in our DFT code, with a search for lower electronic states (128 atoms): 32 s on one H100.", "ωB97M-V single point in our DFT code, with a search for lower electronic states (128 atoms): 66 s on one H100.", "rev-vdW-DF2 single points on 5 structures in our DFT code, with a search for lower electronic states (131 atoms): 525 s on 16 vCPUs (Intel Xeon 6975P-C).", "RPBE single points on 5 structures in our DFT code, with a search for lower electronic states (131 atoms): 499 s on 16 vCPUs (Intel Xeon Platinum 8488C).", "HSE06-D3(BJ) single points on 5 structures in our DFT code, with a search for lower electronic states (131 atoms): 109 s on one H100.", "ωB97M-V single points on 5 structures in our DFT code, with a search for lower electronic states (131 atoms): 282 s on one H100.", "r²SCAN+rVV10 force constants by finite differences in our DFT code, 6 runs (114 to 131 atoms): 764 to 3,523 s each on 16 vCPUs (AMD EPYC 9755, Intel Xeon, Intel Xeon 6975P-C).", "r²SCAN+rVV10 force constants by finite differences in our DFT code, 2 runs (3 to 17 atoms): 35 to 1,067 s each on 8 vCPUs (AMD EPYC, Intel Xeon)."]}